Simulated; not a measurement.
{"formula": "RbTlB2Br8", "space_group": "R-3", "property": "effective masses", "method": {"name": "r²SCAN+rVV10 without spin–orbit coupling or phonons, as the bare bands' conductivity masses, averaged over each edge's carriers at 300 K", "program": "The DFT code and BoltzTraP2 26.3.1"}, "notes": ["A carrier's mass is the harmonic mean over directions.", "The distance to the next band is the least at one k-point, among the states within 0.1 eV of the edge.", "Spin–orbit coupling on its heavy atoms can change the masses markedly.", "Spin–orbit coupling splits a degenerate valence top, and can make the holes' density-of-states mass lighter.", "Coordinates of k are in the reciprocal axes of the conventional cell.", "The remaining notes are on the crystal's structure and ground state.", "Without spin–orbit coupling, the gap in r²SCAN+rVV10 of a halide of Tl or Pb is typically about 10% too narrow.", "With spin–orbit coupling a gap in r²SCAN+rVV10 is usually too narrow, so it needn't be nearer the real one than the gap without."], "caution": "Some of these results are doubtful; see the notes after them.", "structure": {"cell": {"a": 6.733, "c": 27.868}, "sites": [["Rb", "3a", 0, 0, 0], ["Tl", "3b", 0, 0, 0.5], ["B", "6c", 0, 0, 0.2384], ["Br", "6c", 0, 0, 0.1665], ["Br", "18f", 0.0167, 0.4403, 0.9305]], "relaxed_in": "r²SCAN+rVV10", "starting_structure": "a calculated one from the Alexandria database"}, "values": {"electron_mass_mₑ": 1.6, "electron_masses_by_direction_mₑ": {"in the ab plane": 1.3, "along c": 3.2}, "electron_density_of_states_mass_mₑ": 2.5, "effective_density_of_conduction_states_at_300_K_per_cm3": 9.9e+19, "conduction_bottom_at": "near k = (0, 0, 0.75)", "distance_to_the_next_conduction_band_eV": 0.13, "hole_mass_mₑ": 4.3, "hole_masses_by_direction_mₑ": {"in the ab plane": 5.7, "along c": 2.9}, "hole_density_of_states_mass_mₑ": 7.3, "effective_density_of_valence_states_at_300_K_per_cm3": 5e+20, "valence_top_at": "Γ", "distance_to_the_next_valence_band_eV": 0.0}, "ground_state": {"method": "r²SCAN+rVV10", "program": "dft", "energy_above_hull_meV_per_atom": 6, "magnetic_order": "none"}, "notes_on_the_results": {"notes": ["Two bands meet at the valence top, to within 5 meV.", "HSE06 puts the conduction bottom at zone-boundary point k = (0, 0, 1.5), so the electrons' masses may differ from these."], "on_the_method": {"known_error": "We have no test on bands as narrow as its holes', whose masses depend strongly on the functional, and whose real carriers often hop as small polarons."}}, "run_times": {"this_property": ["r²SCAN+rVV10 single point with band energies, 5 runs (12 atoms, 32 k-points): from 5 s (bands at 35 k-points) to 13 s (bands at 261 k-points) on 16 vCPUs (AMD EPYC), summing to 45 s.", "r²SCAN+rVV10 single point with band energies (12 atoms, 32 k-points, bands at 1 k-point): 7 s on 4 vCPUs (Intel Xeon).", "BoltzTraP2, band interpolation and Boltzmann transport (12 atoms, 12 bands, 527 irreducible k-points): 7 s on 4 vCPUs (AMD EPYC).", "Together these used 13 vCPU-minutes."]}}